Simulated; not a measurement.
{"material": "Ta(110) on NaTaO₃(001) (orthorhombic perovskite structure)", "family": "metal films on oxides and halides", "design": {"metal": "Ta(110)", "substrate": "NaTaO3(001)"}, "interface": "Ta(110) on NaTaO₃(001) (orthorhombic perovskite structure)", "metal_structure": "bcc", "model": "A clean film on a clean face, at 0 K. It is strained to a common cell with at least six of its atoms to a layer, and never to a smaller one or a multiple of that, even where the two lattices match, so it usually meets the face at many different sites. The work of adhesion is the work to part them, or twice the metal's surface energy if that is less. The contact angle follows from it by the Young–Dupré equation.", "method": "r²SCAN+rVV10 with PAW at 450 eV, in the DFT code. The learned potential PET-MAD searched for the face's reconstruction and the film's placing, and DFT relaxed the lowest that it found, with the ceramic's lower half held and the film's outer layers rigid. There is no dipole correction. Each material's crystal and surface energy, and an insulator's band edges, were calculated once beforehand, and aren't among this design's timed runs.", "check_against_measurements": {"summary": "The work of adhesion was compared with published wetting, mostly read at second hand (Harding 1970, Ogino 1973, Li 1992, Gladkikh 2015, and others). Nearly all is of liquid drops, whose works were divided by 0.78, the median ratio of the liquids' measured tensions to the calculated surface energies. On 46 pairs, changes were 0.73 J/m² off, against 0.84 for predicting none, but changes of substrate alone were no better than predicting none, and Fe, Co and Ni on silica came out about 1 J/m² too low. So the least change is supported only for a change of metal. A single contact angle, fitted to all pairs, does better, at 0.60. Pairs that reacted in the laboratory were left out, though some are allowed here, such as Ti on MgO. The angle was not scored, and the height and the barrier are unchecked. Three pairs that were found later, on Y₂O₃ and BaTiO₃, were missed by 0.4 to 0.6 J/m², and leave those figures nearly as they are. Only 16 of the listed crystals were compared, so the rest are unchecked, as are films of Sb, Bi and compounds.", "properties": {"work of adhesion": {"bar": "missed, with an error in a change of 0.73 J/m² where at most 0.45 was allowed, and 73% of signs right where 80% were needed", "least_change_taken_as_resolved": "0.8 J/m²"}}, "failed": {"a work of adhesion's change between two substrates": "an error in a change of 0.68 J/m², against a bar of 0.45 and 0.60 for predicting no change"}}, "warnings": ["A barrier below about 1 eV may be no barrier at all, since r²SCAN's Fermi level stops near its own conduction edge, which lies up to 0.8 eV below HSE06's.", "There is no Hubbard U, and no spin unless the metal is a magnet, so electrons that pass to the oxide's cations are poorly described."], "work_of_adhesion_J_per_m2": 2.08, "work_to_part_J_per_m2": 2.08, "work_to_part_before_sides_relax_J_per_m2": 4.34, "work_to_part_by_PET_MAD_J_per_m2": 1.7, "given_back_as_sides_relax_J_per_m2": {"film": 0.22, "ceramic": 2.05}, "contact_angle_degrees": 106, "metal_surface_energy_J_per_m2": 2.86, "ceramic_surface_energy_mean_of_both_faces_J_per_m2": 1.4, "first_layer_above_highest_ceramic_atom_angstrom": 1.22, "first_layer_to_nearest_ceramic_atom": {"Ta–O": {"least_angstrom": 1.95, "mean_angstrom": 2.26, "film_atoms": 11, "film_atoms_near_the_least": 10, "near_means_within_angstrom": 0.35}, "Ta–Na": {"least_angstrom": 2.95, "mean_angstrom": 3.5, "film_atoms": 11, "film_atoms_near_the_least": 2, "near_means_within_angstrom": 0.35}, "Ta–Ta": {"least_angstrom": 2.84, "mean_angstrom": 3.31, "film_atoms": 11, "film_atoms_near_the_least": 5, "near_means_within_angstrom": 0.35}}, "in_the_top_angstrom_of_a_cell_of_the_bare_face": "4 O and 2 Na", "area_angstrom2": 85.2, "film_principal_strains": [0.0071, 0.0018], "angle_as_laid_between_film_shortest_in_plane_bond_and_face_shortest_repeat_degrees": 29.4, "k_mesh": [5, 2, 1], "electron_barrier_with_HSE06_edges_eV": 0.07, "ceramic_HSE06_gap_on_its_mesh_eV": 4.28, "barrier_range_over_the_middle_atoms_eV": 0.9, "barrier_definition": "The bulk's HSE06 conduction edge, lined up on the electrostatic potential at the slab's middle atoms, less the slab's r²SCAN+rVV10 Fermi level. The range is the span of those atoms' line-ups. That span is between single sites of a thin, relaxed slab, and isn't the mean's error. In 173 test designs the innermost atoms alone moved the mean by at most about 0.25 eV.", "bulk_HSE06_and_r2SCAN_edges_seconds_on_16_CPUs": 293, "crystals": ["NaTaO₃ is indexed in Pnma, with a = 5.504 Å, b = 7.742 Å, c = 5.435 Å, as DFT relaxed it. It started from the Crystallography Open Database's entry 2310716, which PET-MAD relaxed first."], "structure_relaxed_by_PET_MAD": {"cell_angstrom": [[5.504, 0.0, 0.0], [0.0, 15.485, 0.0], [0.0, 0.0, 29.948]], "elements": ["O", "O", "O", "O", "O", "O", "Na", "Na", "Ta", "Ta", "Ta", "Ta", "Na", "Na", "O", "O", "O", "O", "O", "O", "O", "O", "O", "O", "O", "O", "Na", "Na", "Ta", "Ta", "Ta", "Ta", "Na", "Na", "O", "O", "O", "O", "O", "O", "O", "O", "O", "O", "O", "O", "Na", "Na", "Ta", "Ta", "Ta", "Ta", "Na", "Na", "O", "O", "O", "O", "O", "O", "O", "O", "O", "O", "O", "O", "Na", "Na", "Ta", "Ta", "Ta", "Ta", "Na", "Na", "O", "O", "O", "O", "O", "O", "Ta", "Ta", "Ta", "Ta", "Ta", "Ta", "Ta", "Ta", "Ta", "Ta", "Ta", "Ta", "Ta", "Ta", "Ta", "Ta", "Ta", "Ta", "Ta", "Ta", "Ta", "Ta", "Ta", "Ta", "Ta", "Ta", "Ta", "Ta", "Ta", "Ta", "Ta", "Ta", "Ta", "Ta", "Ta", "Ta", "Ta", "Ta", "Ta", "Ta", "Ta", "Ta", "Ta", "Ta"], "positions_angstrom": [[1.671, 3.806, 5.5], [1.671, 11.549, 5.5], [1.671, 0.068, 5.5], [1.671, 7.81, 5.5], [5.296, 5.808, 6.092], [5.296, 13.551, 6.092], [2.882, 1.936, 6.284], [2.882, 9.679, 6.284], [0.219, 15.45, 6.546], [0.219, 7.708, 6.546], [0.219, 3.908, 6.546], [0.219, 11.651, 6.546], [2.884, 5.808, 6.002], [2.884, 13.55, 6.002], [5.274, 1.937, 6.453], [5.274, 9.679, 6.453], [3.812, 4.049, 7.518], [3.812, 11.791, 7.518], [3.812, 7.566, 7.518], [3.812, 15.309, 7.518], [1.047, 4.083, 8.182], [1.047, 11.825, 8.182], [1.047, 7.533, 8.182], [1.047, 15.275, 8.182], [2.613, 1.936, 8.829], [2.613, 9.679, 8.829], [5.495, 5.808, 9.321], [5.495, 13.55, 9.321], [2.897, 0.017, 9.145], [2.897, 7.759, 9.145], [2.897, 3.856, 9.145], [2.897, 11.598, 9.145], [0.255, 1.936, 9.333], [0.255, 9.679, 9.333], [2.808, 5.807, 9.508], [2.808, 13.55, 9.508], [4.342, 3.581, 10.346], [4.342, 11.324, 10.346], [4.342, 0.29, 10.346], [4.342, 8.032, 10.346], [1.612, 3.626, 10.85], [1.609, 11.371, 10.832], [1.618, 0.236, 10.854], [1.575, 7.981, 10.787], [0.099, 5.784, 11.671], [0.068, 13.551, 11.645], [2.91, 1.899, 11.902], [2.923, 9.65, 11.845], [0.054, 0.001, 11.942], [0.063, 7.763, 11.929], [0.073, 3.851, 11.935], [0.055, 11.588, 11.927], [2.692, 5.759, 11.846], [2.729, 13.554, 11.887], [5.376, 1.934, 12.262], [5.37, 9.685, 12.293], [4.079, 4.214, 13.388], [3.994, 11.902, 13.144], [3.844, 7.386, 12.972], [4.064, 15.245, 13.248], [1.195, 3.966, 13.587], [1.217, 11.818, 13.601], [1.162, 7.654, 13.536], [1.214, 15.239, 13.635], [2.795, 1.924, 14.292], [2.907, 9.693, 14.295], [0.006, 5.84, 14.41], [-0.148, 13.487, 14.423], [2.737, 15.505, 14.73], [2.823, 7.787, 14.599], [2.714, 3.857, 14.726], [2.774, 11.586, 14.677], [-0.068, 1.939, 14.501], [0.021, 9.672, 14.605], [2.401, 5.848, 15.107], [3.152, 13.552, 15.084], [4.211, 3.279, 16.22], [4.494, 11.539, 15.99], [4.495, 0.404, 16.164], [4.595, 7.66, 15.377], [7.521, 6.002, 17.161], [5.011, 4.74, 17.561], [7.984, 3.222, 17.558], [6.92, 8.865, 17.559], [4.417, 7.526, 17.294], [6.191, 11.72, 17.278], [3.764, 10.28, 17.53], [5.773, 14.672, 17.411], [8.637, 13.156, 17.161], [5.39, 17.429, 17.483], [8.349, 15.908, 17.569], [8.901, 5.388, 19.744], [6.395, 3.983, 19.786], [3.906, 2.551, 19.794], [8.376, 8.193, 19.756], [5.92, 6.781, 19.722], [7.793, 11.012, 19.722], [5.343, 9.587, 19.745], [7.305, 13.822, 19.715], [4.808, 12.388, 19.672], [6.818, 16.636, 19.805], [4.347, 15.18, 19.753], [7.352, 6.072, 22.118], [4.85, 4.664, 22.118], [7.852, 3.256, 22.118], [6.851, 8.887, 22.118], [4.35, 7.479, 22.118], [6.351, 11.702, 22.118], [3.849, 10.295, 22.118], [5.851, 14.518, 22.118], [8.853, 13.11, 22.118], [5.35, 17.333, 22.118], [8.352, 15.926, 22.118], [8.853, 5.368, 24.448], [6.351, 3.96, 24.448], [3.849, 2.552, 24.448], [8.352, 8.183, 24.448], [5.851, 6.775, 24.448], [7.852, 10.999, 24.448], [5.35, 9.591, 24.448], [7.352, 13.814, 24.448], [4.85, 12.406, 24.448], [6.851, 16.63, 24.448], [4.35, 15.222, 24.448]]}, "structure_relaxed_by_DFT": {"cell_angstrom": [[5.504, 0.0, 0.0], [0.0, 15.485, 0.0], [0.0, 0.0, 29.948]], "elements": ["O", "O", "O", "O", "O", "O", "Na", "Na", "Ta", "Ta", "Ta", "Ta", "Na", "Na", "O", "O", "O", "O", "O", "O", "O", "O", "O", "O", "O", "O", "Na", "Na", "Ta", "Ta", "Ta", "Ta", "Na", "Na", "O", "O", "O", "O", "O", "O", "O", "O", "O", "O", "O", "O", "Na", "Na", "Ta", "Ta", "Ta", "Ta", "Na", "Na", "O", "O", "O", "O", "O", "O", "O", "O", "O", "O", "O", "O", "Na", "Na", "Ta", "Ta", "Ta", "Ta", "Na", "Na", "O", "O", "O", "O", "O", "O", "Ta", "Ta", "Ta", "Ta", "Ta", "Ta", "Ta", "Ta", "Ta", "Ta", "Ta", "Ta", "Ta", "Ta", "Ta", "Ta", "Ta", "Ta", "Ta", "Ta", "Ta", "Ta", "Ta", "Ta", "Ta", "Ta", "Ta", "Ta", "Ta", "Ta", "Ta", "Ta", "Ta", "Ta", "Ta", "Ta", "Ta", "Ta", "Ta", "Ta", "Ta", "Ta", "Ta", "Ta"], "positions_angstrom": [[1.671, 3.806, 5.5], [1.671, 11.549, 5.5], [1.671, 0.068, 5.5], [1.671, 7.81, 5.5], [5.296, 5.808, 6.092], [5.296, 13.551, 6.092], [2.882, 1.936, 6.284], [2.882, 9.679, 6.284], [0.219, 15.45, 6.546], [0.219, 7.708, 6.546], [0.219, 3.908, 6.546], [0.219, 11.651, 6.546], [2.884, 5.808, 6.002], [2.884, 13.55, 6.002], [5.274, 1.937, 6.453], [5.274, 9.679, 6.453], [3.812, 4.049, 7.518], [3.812, 11.791, 7.518], [3.812, 7.566, 7.518], [3.812, 15.309, 7.518], [1.047, 4.083, 8.182], [1.047, 11.825, 8.182], [1.047, 7.533, 8.182], [1.047, 15.275, 8.182], [2.613, 1.936, 8.829], [2.613, 9.679, 8.829], [5.495, 5.808, 9.321], [5.495, 13.55, 9.321], [2.897, 0.017, 9.145], [2.897, 7.759, 9.145], [2.897, 3.856, 9.145], [2.897, 11.598, 9.145], [0.255, 1.936, 9.333], [0.255, 9.679, 9.333], [2.808, 5.807, 9.508], [2.808, 13.55, 9.508], [4.342, 3.581, 10.346], [4.342, 11.324, 10.346], [4.342, 0.29, 10.346], [4.342, 8.032, 10.346], [1.633, 3.615, 10.812], [1.607, 11.376, 10.805], [1.637, 0.244, 10.821], [1.59, 7.985, 10.758], [0.128, 5.782, 11.61], [0.065, 13.55, 11.612], [2.942, 1.906, 11.9], [2.923, 9.687, 11.865], [0.088, -0.01, 11.931], [0.078, 7.748, 11.919], [0.103, 3.854, 11.939], [0.05, 11.586, 11.956], [2.703, 5.726, 11.855], [2.74, 13.501, 11.927], [5.424, 1.93, 12.239], [5.393, 9.671, 12.262], [4.127, 4.199, 13.334], [4.006, 11.859, 13.138], [3.869, 7.359, 12.924], [4.077, 15.263, 13.191], [1.252, 4.011, 13.528], [1.222, 11.822, 13.575], [1.162, 7.638, 13.505], [1.234, 15.202, 13.593], [2.745, 1.93, 14.272], [2.876, 9.673, 14.291], [0.037, 5.84, 14.409], [-0.158, 13.472, 14.39], [2.792, 15.492, 14.677], [2.856, 7.773, 14.549], [2.772, 3.871, 14.708], [2.737, 11.586, 14.754], [0.026, 1.931, 14.475], [0.01, 9.706, 14.561], [2.458, 5.853, 15.044], [3.152, 13.555, 15.025], [4.194, 3.259, 16.132], [4.47, 11.553, 15.96], [4.467, 0.402, 16.052], [4.617, 7.7, 15.33], [7.538, 6.031, 17.122], [5.027, 4.726, 17.492], [7.952, 3.237, 17.486], [6.938, 8.861, 17.45], [4.487, 7.506, 17.263], [6.227, 11.727, 17.243], [3.731, 10.267, 17.464], [5.798, 14.659, 17.339], [8.673, 13.175, 17.174], [5.358, 17.401, 17.415], [8.282, 15.953, 17.479], [8.899, 5.404, 19.678], [6.403, 3.985, 19.71], [3.892, 2.565, 19.739], [8.378, 8.193, 19.674], [5.918, 6.774, 19.658], [7.794, 11.021, 19.666], [5.344, 9.58, 19.657], [7.289, 13.833, 19.638], [4.806, 12.402, 19.626], [6.814, 16.647, 19.724], [4.33, 15.196, 19.677], [7.35, 6.074, 21.98], [4.848, 4.666, 21.98], [7.85, 3.258, 21.98], [6.849, 8.889, 21.98], [4.348, 7.482, 21.98], [6.349, 11.705, 21.98], [3.847, 10.297, 21.98], [5.849, 14.52, 21.98], [8.851, 13.112, 21.98], [5.348, 17.336, 21.98], [8.35, 15.928, 21.98], [8.851, 5.37, 24.31], [6.349, 3.962, 24.31], [3.847, 2.554, 24.31], [8.35, 8.185, 24.31], [5.848, 6.778, 24.31], [7.85, 11.001, 24.31], [5.348, 9.593, 24.31], [7.35, 13.816, 24.31], [4.848, 12.408, 24.31], [6.849, 16.632, 24.31], [4.348, 15.224, 24.31]]}, "notes_on_the_results": {"warnings": ["The ceramic's top, from which the height is taken, is at its highest O, and 0.48 Å above the bare face's. Of the atoms in its outer 1 Å, 3 of 8 O have risen by 0.31 to 0.48 Å, 2 of 3 Ta have risen by 0.11 to 0.16 Å, 3 of 8 O have sunk by 0.32 to 0.42 Å and 4 of 4 Na have sunk by 0.31 to 0.77 Å. The rest have kept their heights within 0.1 Å."]}, "run_times": ["search of a film's placings with PET-MAD (124 atoms): 190 s on 16 vCPUs (AMD EPYC).", "r²SCAN+rVV10 relaxation of a slab, 5 runs (44 to 124 atoms): 50 to 652 s each on 16 vCPUs (AMD EPYC, Intel Xeon).", "r²SCAN+rVV10 levels of a slab (124 atoms): 107 s on 16 vCPUs (Intel Xeon)."]}